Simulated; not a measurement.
{"material": "amorphous Zr₁O₁.₄₅N₀.₃₆ on Si", "family": "amorphous insulators on silicon, germanium and other cubic channels", "design": {"channel": "Si", "host": "Zr", "guest": null, "share": 0.4, "nitrogen": 0.2}, "what": "band alignment of amorphous Zr₁O₁.₄₅N₀.₃₆ and Si(001), as the mean of 10 stacks", "method": "A stack is periodic, with two abrupt interfaces on Si(001), and has no native oxide, interlayer, hydrogen or fixed charge. The insulator has just enough extra anions to take the electrons of the faces' cut bonds. The insulator was melted and quenched between the faces by the learned potential PET-MAD, with every mass set to 25 u, under restraints that keep the channel whole, its back bonds free of anions, the anions apart and the film unpolarised. Then r²SCAN relaxed it for up to about eight steps at one k-point, with the channel's inner planes held, and lined up the two sides by the potentials at their atoms. The insulator's edges are medians over 6 cells of the glass alone, which PET-MAD quenched and r²SCAN relaxed. They are from PBE0 with 1/ε∞ of exact exchange, in one snapshot of PET-MAD's zero-point and 300 K vibrations. The channel's edges are HSE06's at r²SCAN's lattice, with the valence edge raised as spin–orbit coupling raises r²SCAN's. The code is our DFT code, but for the channel's lattice and spin–orbit shift and the glass's ε∞, which are VASP's. The optical permittivity is from r²SCAN in VASP.", "check_against_measurements": {"summary": "This method failed its check, against internal photoemission from one group on 12 channels and photoemission from seven groups on silicon. Between channels, a change in the insulator's conduction edge over the channel's valence edge was 0.68 eV off (root mean square), where 0.5 was allowed and predicting no change gives 0.70. A change of insulator was 0.69 eV off for electrons, against 0.64, and 0.87 for holes, against 0.92. Without silica, both were about twice as far off as predicting no change. Against internal photoemission, the conduction edges of insulators other than silica lay 0.5 eV too low on silicon, on average, and 0.5 eV too high on germanium. Barriers for holes were 0.7 eV too high on average, and Al₂O₃'s and HfO₂'s on silicon 0.9 to 2.3 eV too high. Nine of the alloy channels weren't compared, SiGe among them. The channel's gap, which the barrier for electrons subtracts, is unchecked, as are the density, the permittivity and the bonds.", "properties": {}}, "caveats": ["The potential feels no long-range field, and it sets where the ions near the interface end up, and so the interface's dipole. Melting eight pairs again in r²SCAN moved their mean barriers by up to 0.7 eV, and the standard errors leave that out.", "A stack has a gap if r²SCAN gives it over 0.3 eV at its one k-point. The others are averaged in, and the mean is unsound if they are the majority.", "By our own rule, a cell is partly crystallised if its cations' strongest Bragg peak is over half a perfect crystal's. Glassy ones have 0.15 to 0.4 of it, and some lie between.", "The hybrid's gaps of these glasses can miss those of real films by about 2 eV either way. Silica's is 9.9 eV against a measured 8.9 (Afanas'ev and Stesmans, 2000)."], "why_null": "On silicon, melts by this potential put the conduction edges of Al₂O₃, AlN and ZrO₂ 0.9 to 1.7 eV below those from internal photoemission, so such melts' barriers are left null where the cations are mostly Al or mostly Zr.", "against_photoemission": "This very pair wasn't compared. In the check's ZrO₂ on Si, the insulator's conduction edge over the channel's valence edge is 0.57 eV below the median of 3 series of measurements (whose values span 1.0 eV), and the barrier for holes is 0.30 eV above the median of 3 series of measurements (whose values span 0.6 eV). Nitrogen moves the valence edge, and this design may miss by another amount.", "percent_of_stacks_with_a_gap": 100.0, "channel_gap_ev": 1.117, "values": {"electron_barrier_ev": null, "hole_barrier_ev": null, "insulator_gap_ev": 4.139, "density_g_cm3": 5.311, "optical_permittivity": 5.245}, "standard_errors_of_sampling": {"electron_barrier_ev": null, "hole_barrier_ev": null, "insulator_gap_ev": 0.075, "density_g_cm3": 0.037, "optical_permittivity": 0.016}, "standard_deviation_between_stacks_ev": 0.301, "with_the_glass_edges_from": {"r2scan": {"electron_barrier_ev": null, "hole_barrier_ev": null}, "hse06": {"electron_barrier_ev": null, "hole_barrier_ev": null}, "dielectric_dependent_pbe0_at_rest": {"electron_barrier_ev": null, "hole_barrier_ev": null}}, "partly_crystallised_but_counted_with_the_rest": {"stacks": "1 of 10", "cells_of_the_glass": "0 of 6"}, "definitions": "The barrier for holes is the channel's valence edge less the insulator's, and that for electrons is the insulator's conduction edge less the channel's. By our own rule, the glass's valence edge passes over one filled level for every 20 anions, which in oxides usually puts it 0.2 to 0.7 eV under the highest, and with nitrogen can put it further. Its conduction edge passes over up to as many empty levels that are spread over fewer than ten atoms.", "run_times": ["r²SCAN and HSE06 on the channel's crystal in our DFT code (8 atoms): 26 s on 16 vCPUs (Intel Xeon).", "melt, quench and vibrations of the glass with PET-MAD, 6 runs (101 atoms): 2,112 to 2,162 s each on 4 vCPUs (AMD EPYC).", "r²SCAN relaxation of the glass in our DFT code, 6 runs (101 atoms): 88 to 740 s each on 16 vCPUs (AMD EPYC).", "levels of the glass in our DFT code, once with HSE06 and twice with dielectric-dependent PBE0, 6 runs (101 atoms): 194 to 850 s each on 16 vCPUs (AMD EPYC, Intel Xeon).", "melt and quench of the insulator on the channel with PET-MAD, 10 runs (218 atoms): 672 to 1,365 s each on 16 vCPUs (AMD EPYC, Intel Xeon).", "r²SCAN relaxation of the stack in our DFT code, 10 runs (218 atoms): 125 to 388 s each on 16 vCPUs (AMD EPYC, Intel Xeon)."]}